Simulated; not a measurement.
{"formula": "Sr3YFe2O8", "space_group": "Cm", "property": "refractive index and optical absorption", "method": {"name": "r²SCAN+U by independent particles, moved to HSE06's gap, without excitons, local fields, phonons or spin–orbit coupling", "program": "dft", "known_error": "We have no test on magnets, and in our tests on 54 other crystals with direct gaps over 1.2 eV, it missed the refractive index measured below the gap by 3% on average."}, "notes": ["HSE06 can hold up moments and open a false gap in a compound that is really a metal, as many with one d electron or a mixed valence are.", "The onsets share the error of HSE06's gap. In our tests on 44 magnetic insulators of 3d metals, HSE06 missed the measured gap, mostly an edge of absorption, by 0.7 eV on average, and was usually too wide.", "Coordinates of k are in the reciprocal axes of the conventional cell.", "The remaining notes are on the crystal's structure and ground state.", "In our tests on oxides, the gap in r²SCAN with a U missed measured ones by 0.5 eV on average, and was about as often too wide as too narrow.", "r²SCAN+U can choose the wrong magnetic order, or give one to a crystal that really has none."], "caution": "Some of these results are doubtful; see the notes after them.", "values": {"refractive_index_at_long_wavelengths": 2.63, "electronic_permittivity": 6.92, "birefringence_at_long_wavelengths": 0.707, "birefringence_at_589_nm": 0.353, "abbe_number": null, "onset_of_direct_absorption_at_1_per_μm_eV": 1.3, "onset_above_band_gap_eV": 0.18, "onset_of_direct_absorption_at_10_per_μm_eV": 1.47, "direct_absorption_at_589_nm_per_μm": 35, "efficiency_of_an_ideal_solar_cell_0.5_μm_thick_by_direct_absorption_percent": 27.0}, "structure": {"cell": {"a": 12.614, "b": 5.358, "c": 5.437, "beta": 90.02}, "sites": [["Sr", "2a", 0, 0, 0], ["Sr", "2a", 0.2068, 0, 0.5035], ["Sr", "2a", 0.5006, 0, 0.5071], ["Y", "2a", 0.7151, 0, 0.0297], ["Fe", "2a", 0.3454, 0, 0.0053], ["Fe", "2a", 0.8561, 0, 0.5044], ["O", "2a", 0.0109, 0, 0.5179], ["O", "2a", 0.189, 0, 0.0274], ["O", "2a", 0.5458, 0, 0.9748], ["O", "2a", 0.6949, 0, 0.4456], ["O", "4b", 0.3412, 0.2522, 0.7665], ["O", "4b", 0.3585, 0.2458, 0.2439]], "relaxed_in": "r²SCAN+U (U = 2.5 eV on Fe)", "starting_structure": "a guess, made by putting other elements into a known structure and scaling its cell"}, "ground_state": {"method": "r²SCAN+U", "program": "dft", "energy_above_hull_meV_per_atom": 42, "magnetic_order": "ferromagnetic", "kind_of_order_is_decided_in_this_method": false}, "notes_on_the_results": {"notes": ["Every transition is moved up by 0.76 eV, which makes the least direct gap 1.30 eV, as in HSE06. The band gap in HSE06 is 1.12 eV, and without phonons nothing is absorbed between the two.", "The transition across r²SCAN+U's least direct gap, at a point near k = (0.02, 0.5, 0), is weak: its Kane energy 2|p|²/m is 0.74 eV, as a mean over polarisations. The first transition at that point whose mean Kane energy is 1 eV or more lies 0.21 eV higher.", "Some polarisation reaches 1 per μm at 1.30 eV, and at 1.62 eV all of them do, a spread of 0.32 eV. The first polarisation lies along c and the last along a, 90° apart.", "Up to 8 eV, the mean ε₂, smoothed by 0.1 eV, has peaks of 10 at 1.7 eV and 3.7 at 4.1 eV.", "Light of 589 nm lies above the direct gap, so the index there is the real part of a complex one, which we haven't tested and which can change fast with the wavelength. The mean index doesn't rise from 656 nm to 486, where it is 2.18 and 1.62, so it has no Abbe number.", "Sunlight (AM1.5G) offers 43.8 mA/cm² above the band gap of 1.12 eV, of which a film 500 nm thick on a mirror, with no reflection at its front, absorbs 35.7 by direct transitions. With only the radiative loss of a perfect absorber with that gap, a film's efficiency would be 27.0%. That is as uncertain as the absorption near the edge.", "The shift exceeds the gap that it corrects, so the strength of the absorption near the edge is uncertain. Where that absorption is strong, the index is uncertain too, even at long wavelengths. In a magnet one shift for all transitions is crude, and those within an ion's own shell, which colour many such crystals, are missing.", "The remaining notes are on the crystal's structure and ground state.", "The crystal's relaxation began in space group Amm2 with 14 atoms in the primitive cell, and didn't keep that symmetry.", "The magnetic order is undecided, since an order that lay near or below parallel spins in rougher runs has no final run on this structure."]}, "run_times": {"this_property": ["HSE06 single point with band energies (14 atoms, 36 k-points, bands at 7 k-points, spin-polarised): 58 s on 16 vCPUs (AMD EPYC).", "r²SCAN+U single point with independent-particle optics (14 atoms, 200 k-points, 100-point k-mesh for the optics, 136 bands, k·p interpolation between the k-points, spin-polarised): 55 s on 16 vCPUs (AMD EPYC).", "r²SCAN+U single point with independent-particle optics (14 atoms, 200 k-points, 1 k-point for the optics, 49 empty bands, spin-polarised): 51 s on 16 vCPUs (AMD EPYC).", "Together these used 44 vCPU-minutes."]}}